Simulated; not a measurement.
{"formula": "Sr3CaMn2O5S2", "space_group": "I-4m2", "property": "phonon spectrum", "method": {"name": "harmonic phonons by finite displacements in r²SCAN", "program": "The DFT code for the forces and phonopy 4.13 for the interpolation, with our own scripts for the force constants and sums", "known_error": "In our tests of r²SCAN on magnetic insulators, mostly with a U, the highest optical frequency at Γ, without any longitudinal shift, was typically 1% from the measured one and at worst 35% (17 crystals), and the entropy, which lacks the spins' part, up to 22% too low (4)."}, "notes": ["The force constants are from frozen waves at 5 distinct wavevectors, on a superlattice that is at least 7 Å across.", "Its magnetic state has less symmetry than its space group, as has any distortion that comes with it, which can split modes, and where it makes two kinds of one named point, the softer is listed.", "The LO–TO splitting is from Born charges and ε∞ found by perturbation theory with PBEsol+U, on the crystal as relaxed in PBEsol+U, with a U of 3.9 eV on Mn, so the longitudinal modes and the highest frequency are less sure than the rest.", "The optical frequencies at Γ are without the shift of the longitudinal modes.", "On a superlattice under 10 Å across the displacements may be off by 5% or more, since it has few of the long waves on which they rest.", "The sums over the modes are given whether or not the crystal survives to each temperature, and leave out anharmonicity, thermal expansion and the spins' part.", "An instability between the calculated wavevectors could be missed, as could a weak one to a uniform strain.", "The Debye temperature is that of a Debye spectrum with the same mean frequency, and can lie far from the usual one, which rests on the sound waves.", "The dispersion's lines are in the reciprocal axes of the conventional cell, and run from Γ up to the wave that doubles the primitive cell. A point with * is interpolated, which is least sure for the lowest branches, and can make a real mode imaginary. At ζ = 0 the longitudinal modes have their shift for that direction. On a superlattice under 10 Å across, a low mode with * can be off by half or more, as one was in our test of HfVGe. The moments make some equivalent directions unlike. Each line is only one of those, and its indices don't say which.", "Wavevectors q are in the reciprocal axes of the conventional cell.", "The remaining notes are on the crystal's structure and ground state.", "r²SCAN can choose the wrong magnetic order, or give one to a crystal that really has none."], "caution": "The crystal's structure or ground state is in some doubt; see the notes after the results.", "values": {"has_imaginary_modes": false, "highest_frequency_cm-1": 720, "optical_frequencies_at_gamma_cm-1": [52, 52, 80, 80, 101, 101, 114, 129, 129, 129, 158, 170, 170, 180, 180, 200, 237, 245, 247, 254, 254, 256, 256, 282, 312, 347, 347, 348, 348, 406, 446, 520, 520, 523, 523, 630], "highest_longitudinal_frequency_at_gamma_cm-1": 652, "frequencies_at_zone_boundary_cm-1": {"q = (0, 0, 1)": [14, 14, 49, 49, 53, 81, 81, 81, 101, 101, 129, 129, 148, 170, 170, 179, 181, 181, 200, 237, 245, 254, 254, 256, 256, 258, 279, 347, 347, 348, 348, 378, 425, 446, 520, 520, 523, 523, 642], "q = (1/2, 0, 1/2)": [40, 74, 87, 104, 104, 118, 119, 123, 124, 128, 141, 157, 172, 187, 199, 201, 210, 226, 231, 250, 261, 270, 283, 286, 296, 297, 306, 316, 354, 355, 355, 376, 433, 454, 493, 497, 545, 658, 670], "q = (1/2, 1/2, 0)": [77, 103, 103, 128, 130, 134, 134, 148, 149, 150, 150, 157, 165, 166, 167, 168, 191, 199, 233, 263, 265, 268, 270, 274, 294, 303, 331, 331, 358, 358, 380, 380, 425, 425, 476, 481, 554, 718, 720]}, "dispersion_cm-1": {"(ζ, 0, 0)": {"ζ = 0": [0, 0, 0, 52, 53, 80, 83, 101, 104, 114, 129, 129, 130, 158, 170, 178, 180, 185, 200, 237, 245, 247, 254, 255, 256, 270, 282, 312, 347, 348, 348, 406, 415, 446, 520, 520, 523, 625, 630], "ζ = 1/2*": [40, 74, 87, 104, 104, 119, 119, 123, 123, 128, 141, 156, 171, 188, 199, 199, 210, 226, 231, 250, 261, 270, 283, 287, 296, 297, 306, 316, 354, 355, 355, 376, 433, 454, 493, 497, 545, 658, 669], "ζ = 1": [14, 14, 49, 49, 53, 81, 81, 81, 101, 101, 129, 129, 148, 170, 170, 179, 181, 181, 200, 237, 245, 254, 254, 256, 256, 258, 279, 347, 347, 348, 348, 378, 425, 446, 520, 520, 523, 523, 642]}, "(ζ, ζ, 0)": {"ζ = 0": [0, 0, 0, 52, 53, 80, 83, 101, 104, 114, 129, 129, 130, 158, 170, 178, 180, 185, 200, 237, 245, 247, 254, 255, 256, 270, 282, 312, 347, 348, 348, 406, 415, 446, 520, 520, 523, 625, 630], "ζ = 1/4*": [80, 89, 99, 101, 108, 109, 118, 120, 137, 140, 152, 156, 168, 171, 187, 195, 200, 235, 237, 238, 257, 266, 268, 282, 284, 293, 307, 308, 322, 335, 337, 391, 444, 459, 474, 477, 554, 681, 683], "ζ = 1/2": [77, 103, 103, 128, 130, 134, 134, 148, 149, 150, 150, 157, 165, 166, 167, 168, 191, 199, 233, 263, 265, 268, 270, 274, 294, 303, 331, 331, 358, 358, 380, 380, 425, 425, 476, 481, 554, 718, 720]}, "(0, 0, ζ)": {"ζ = 0": [0, 0, 0, 52, 52, 80, 80, 101, 101, 126, 129, 129, 129, 161, 170, 170, 180, 180, 219, 237, 245, 247, 254, 254, 256, 256, 282, 347, 347, 348, 348, 372, 431, 446, 520, 520, 523, 523, 652], "ζ = 1/2*": [9, 9, 32, 51, 51, 80, 80, 101, 101, 101, 129, 129, 146, 167, 170, 170, 180, 180, 211, 237, 245, 253, 254, 254, 256, 256, 281, 347, 347, 348, 348, 375, 428, 447, 520, 520, 523, 523, 647], "ζ = 1": [14, 14, 49, 49, 53, 81, 81, 81, 101, 101, 129, 129, 148, 170, 170, 179, 181, 181, 200, 237, 245, 254, 254, 256, 256, 258, 279, 347, 347, 348, 348, 378, 425, 446, 520, 520, 523, 523, 642]}}, "density_of_states": {"bin_width_cm-1": 40, "percent_of_modes": [0, 4, 12, 14, 10, 7, 13, 9, 9, 2, 3, 5, 3, 3, 0, 0, 3, 2]}, "mean_frequency_cm-1": 267, "mean_frequency_by_element_cm-1": {"Sr": 133, "Ca": 196, "Mn": 283, "O": 382, "S": 198}, "debye_temperature_of_the_mean_frequency_K": 512, "widest_gap_cm-1": 0, "zero_point_energy_meV_per_atom": 49.6, "vibrational_free_energy_meV_per_atom": {"50 K": 49, "100 K": 47, "200 K": 35, "298 K": 13, "600 K": -93, "1000 K": -290}, "vibrational_entropy_J_per_K_mol_atoms": {"50 K": 1.8, "100 K": 6.9, "200 K": 17.1, "298 K": 25.0, "600 K": 40.9, "1000 K": 53.3}, "isochoric_heat_capacity_J_per_K_mol_atoms": {"50 K": 4.2, "100 K": 10.9, "200 K": 18.3, "298 K": 21.2, "600 K": 23.9, "1000 K": 24.5}, "isochoric_specific_heat_at_298_K_J_per_g_K": 0.496, "mean_on_site_force_constant_N_per_m": {"Sr": 108, "Ca": 108, "Mn": 295, "O": 162, "S": 84}, "rms_displacement_along_one_axis_at_298_K_Å": {"Sr": 0.085, "Ca": 0.109, "Mn": 0.062, "O": 0.089, "S": 0.105}, "rms_displacement_along_one_axis_at_0_K_Å": {"Sr": 0.041, "Ca": 0.053, "Mn": 0.036, "O": 0.059, "S": 0.056}, "rms_displacement_by_axis_at_298_K_Å": {"Sr": {"c": 0.092, "perpendicular to c": 0.081}, "Ca": {"c": 0.085, "perpendicular to c": 0.118}, "Mn": {"c": 0.067, "perpendicular to c": 0.06}, "O": {"c": 0.101, "perpendicular to c": 0.082}, "S": {"c": 0.097, "perpendicular to c": 0.108}}}, "structure": {"cell": {"a": 3.836, "c": 29.245}, "sites": [["Sr", "2a", 0, 0, 0], ["Sr", "4e", 0, 0, 0.1315], ["Ca", "2c", 0, 0.5, 0.25], ["Mn", "4e", 0, 0, 0.4326], ["O", "2b", 0, 0, 0.5], ["O", "4f", 0, 0.5, 0.0751], ["O", "4f", 0, 0.5, 0.575], ["S", "4e", 0, 0, 0.3148]], "relaxed_in": "r²SCAN", "starting_structure": "a calculated one from the Alexandria database"}, "ground_state": {"method": "r²SCAN", "program": "dft", "energy_above_hull_meV_per_atom": 92, "magnetic_order": "antiferromagnetic"}, "notes_on_the_results": {"notes": ["The zone's boundary is listed only where a wave doubles the cell. The softest mode there has 48% of its kinetic energy on Sr, 20% on Mn, 15% on O and 12% on S, and moves the atoms mostly perpendicular to c.", "The spectrum has no gap wider than 6 cm⁻¹.", "The forces are those of its calculated antiferromagnetic order at 0 K.", "The remaining notes are on the crystal's structure and ground state.", "Against the structure on which the magnetic orders were first compared, the lowest one's relaxation strains the crystal by up to 2.5%.", "Without a U, the gap in r²SCAN of a compound with moments on an open d shell can be several times too narrow."]}, "run_times": {"this_property": ["r²SCAN single point, 101 runs (spin-polarised): from 13 s (26 atoms, 60 k-points) to 2.1 min (52 atoms, 30 k-points) on 16 vCPUs, summing to 69 min.", "PBEsol+U single point, 2 runs (26 atoms, 36 k-points, spin-polarised): 49 to 64 s each on 4 vCPUs (Intel Xeon).", "PBEsol+U single point (26 atoms, 100 k-points, spin-polarised): 25 s on 16 vCPUs (Intel Xeon).", "PBEsol+U search for the lowest filling of the orbitals (26 atoms, 9 k-points, spin-polarised, light settings): 2.1 min on 4 vCPUs (Intel Xeon).", "PBEsol+U relaxation (26 atoms, 36 k-points, spin-polarised, 6 steps): 17 s on 16 vCPUs (AMD EPYC).", "PBEsol+U single point with band energies, 2 runs (26 atoms, 100 k-points, spin-polarised): 19 s (bands at 4 k-points) and 65 s (bands at 43 k-points) on 16 vCPUs.", "PBEsol+U DFPT permittivity and Born charges with their ground state (26 atoms, 60 k-points, further k-points of its own for the field's response, spin-polarised): 2.0 min on 16 vCPUs (AMD EPYC).", "phonopy, phonon spectrum and thermal properties from given force constants (13 atoms): 3 s on 4 vCPUs (AMD EPYC).", "phonopy, phonon density of states from given force constants (13 atoms): 2 s on 4 vCPUs (AMD EPYC).", "phonopy, phonon dispersion from given force constants (13 atoms): 1 s on 4 vCPUs (AMD EPYC).", "Together these used 20 vCPU-hours."]}}